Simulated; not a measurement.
{"series": "Mo(110) | 7 atomic planes of N-terminated TiN(111) | another conductor", "what_changes": "that conductor, and with it the match of the lattices", "about": "These values are gathered from the members' own records, and the series may have further members that aren't given here. A pair of members is compared in the methods that have both. The methods disagree on it if two put it in opposite orders, each by more than any stated margin, and it's otherwise too close to tell if one is within that margin. Signs are counted likewise. A percentage is null where the mean size is within the margin. Agreement between methods doesn't show that they're right.", "quantities": [{"quantity": "the specific resistance at 300 K, in fΩ m²", "methods_and_checks": [{"for": ["Cu(111)", "C54 TiSi2(001)", "Mo(110)", "NiSi(010)", "Ru(0001)", "W(110)"], "about": "Landauer transmission at zero bias between perfect leads, by plane-wave DFT, with every method on one structure. The value is 1/G − (1/G₁ + 1/G₂)/2, where G₁ and G₂ are the ballistic conductances of the two leads alone. This method missed its lab check. On sharp joins of 27 pairs of elemental metals, the main method differed from the resistances measured in cold, mostly sputtered multilayers by a factor of 1.8 on average, with 16 too high, and several off by over threefold. A magnet counted by a quarter of the sum of its two spins' resistances. Without the 4 pairs that mix most in those samples the mean factor was 1.6. Where two pairs' measurements differ by over 75%, it ordered them rightly 83% of the time. Through a layer of h-BN it was many orders of magnitude under the one measurement, whose transferred sheet may not have been in clean contact. We found no usable measurement for a conducting liner, a residue or a compound's join."}, {"for": ["Co(0001)"], "about": "Landauer transmission at zero bias between perfect leads, by plane-wave DFT, with every method on one structure. The value is 1/G − (1/G₁ + 1/G₂)/2, where G₁ and G₂ are the ballistic conductances of the two leads alone. In a magnet each spin's resistance is found alone, and the two are combined in parallel. This method missed its lab check. On sharp joins of 27 pairs of elemental metals, the main method differed from the resistances measured in cold, mostly sputtered multilayers by a factor of 1.8 on average, with 16 too high, and several off by over threefold. A magnet counted by a quarter of the sum of its two spins' resistances. Without the 4 pairs that mix most in those samples the mean factor was 1.6. Where two pairs' measurements differ by over 75%, it ordered them rightly 83% of the time. Through a layer of h-BN it was many orders of magnitude under the one measurement, whose transferred sheet may not have been in clean contact. We found no usable measurement for a conducting liner, a residue or a compound's join."}], "members": [{"member": "Cu(111)", "note": "10:9:12 cells of Mo:TiN:Cu, with their closest rows of metal atoms 0° and 29° apart and strains of up to 1.9%. Other forms, in r²SCAN: 5.31 (0.02 J/m² higher).", "r²SCAN": 5.38, "PBEsol": 4.75, "LAK": 5.82}, {"member": "C54 TiSi2(001)", "note": "7:18:20 cells of TiSi2:TiN:Mo, with their closest rows of metal or Si atoms 15° and 0° apart and strains of up to 3.1%. In r²SCAN, PBEsol and LAK: a crystal's potential in the slab strays from its bulk's by over 0.15 eV somewhere, so the slab may be too short. Other forms, in r²SCAN: 3.89 (0.02 J/m² higher).", "r²SCAN": 3.9, "PBEsol": 3.77, "LAK": 3.95}, {"member": "Co(0001)"}, {"member": "Mo(110)", "note": "10:9:10 cells of Mo:TiN:Mo, with their closest rows of metal atoms 0° apart and strains of up to 0.9%.", "r²SCAN": 2.4, "PBEsol": 2.3, "LAK": 2.46}, {"member": "NiSi(010)", "note": "5:19:20 cells of NiSi:TiN:Mo, with their closest rows of metal or Si atoms 0° apart and strains of up to 3.0%. Other forms, in r²SCAN: 4.59 (0.01 J/m² higher).", "r²SCAN": 4.73, "PBEsol": 4.33, "LAK": 4.97}, {"member": "Ru(0001)", "note": "15:12:14 cells of Ru:TiN:Mo, with their closest rows of metal atoms 19° and 0° apart and strains of up to 3.8%.", "r²SCAN": 2.67, "PBEsol": 2.47, "LAK": 2.81}, {"member": "W(110)", "note": "10:9:10 cells of W:TiN:Mo, with their closest rows of metal atoms 0° apart and strains of up to 1.1%.", "r²SCAN": 2.59, "PBEsol": 2.47, "LAK": 2.69, "PBEsol+SOC": 2.74}]}, {"quantity": "the work of adhesion (the least, where several interfaces were parted), in J/m²", "methods_and_checks": ["Plane-wave DFT, at 0 K, with the other methods as single points. Works of adhesion missed our lab check, on 12 similar pairs, nearly all with Cu. Clean cells at 0 K differed from the measurements, most of which were made hot, by 99% of their size on average (10 too high)."], "members": [{"member": "Cu(111)", "note": "10:9:12 cells of Mo:TiN:Cu, with their closest rows of metal atoms 0° and 29° apart and strains of up to 1.9%.", "r²SCAN": 2.06, "PBEsol": 2.36, "RPBE": 1.12}, {"member": "C54 TiSi2(001)", "note": "7:18:20 cells of TiSi2:TiN:Mo, with their closest rows of metal or Si atoms 15° and 0° apart and strains of up to 3.1%.", "r²SCAN": 2.96, "PBEsol": 3.54, "RPBE": 2.31}, {"member": "Co(0001)"}, {"member": "Mo(110)", "note": "10:9:10 cells of Mo:TiN:Mo, with their closest rows of metal atoms 0° apart and strains of up to 0.9%.", "r²SCAN": 4.63, "PBEsol": 5.61, "RPBE": 3.88}, {"member": "NiSi(010)", "note": "5:19:20 cells of NiSi:TiN:Mo, with their closest rows of metal or Si atoms 0° apart and strains of up to 3.0%.", "r²SCAN": 2.55, "PBEsol": 3.04, "RPBE": 1.79}, {"member": "Ru(0001)", "note": "15:12:14 cells of Ru:TiN:Mo, with their closest rows of metal atoms 19° and 0° apart and strains of up to 3.8%.", "r²SCAN": 2.65, "PBEsol": 3.26, "RPBE": 1.87}, {"member": "W(110)", "note": "10:9:10 cells of W:TiN:Mo, with their closest rows of metal atoms 0° apart and strains of up to 1.1%.", "r²SCAN": 4.52, "PBEsol": 5.53, "RPBE": 3.8}]}]}